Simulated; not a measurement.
{"formula": "CoNi9Sb2", "space_group": "P4/mmm", "property": "electric field gradients and quadrupole couplings", "method": {"name": "r²SCAN", "program": "our DFT code", "known_error": "In our tests on 74 crystals, none a known magnet or with a U, 83 quadrupole couplings lay typically 10% from the measured ones, but small ones can be far off, and in four salts with nearly degenerate d orbitals Fe's Mössbauer splittings were mostly 1.6 to 3 times too large."}, "notes": ["The gradients are for atoms at rest. Vzz is the tensor's principal value of largest size. A coupling is the size of eQVzz/h, for the isotope's tabulated quadrupole moment Q (Stone, IAEA, INDC(NDS)-0833, 2021). A site's number counts its element's sites in the structure's order.", "Spin–orbit coupling is left out, which can move the gradients at and beside Sb. In our tests it moved some heavy elements' by next to nothing, and Bi's in Bi₂Se₃ by over half.", "The gradient at Ni1, Ni2, Ni3 and Ni4 is less sure than the known error says. In our repeats of gradients over 0.3 × 10²¹ V/m² that passed our other checks, our DFT code's and VASP's sizes differed by over a quarter at 17 of 48 sites of Ni and 12 of 44 of Ir, against 4% of all others.", "The gradients are those of the magnetic state, whose order, uneven filling of the orbitals or slight distortion can give a site a gradient or an asymmetry that the structure's symmetry forbids. Where it makes a site's atoms differ, the largest is given. An NQR line leaves out the hyperfine field of that order, which would split it.", "The remaining notes are on the crystal's structure and ground state.", "r²SCAN puts the magnetic metals Cr, Fe and Co too low in energy beside many of their compounds, so one that has been made can seem unstable, most of all where that element is among its competing phases.", "r²SCAN can give a metal moments that are too large, or that the real one lacks, and can choose the wrong order."], "caution": "Some of these results are doubtful; see the notes after them.", "values": {"sites": {"Co": {"Vzz_1e21_V_per_m2": -6.27, "asymmetry": 0.0, "isotope": "59Co", "quadrupole_coupling_size_MHz": 63.7, "highest_NQR_line_MHz": 13.6}, "Ni1": {"Vzz_1e21_V_per_m2": -2.4, "asymmetry": 0.0, "isotope": "61Ni", "quadrupole_coupling_size_MHz": 9.42, "highest_NQR_line_MHz": 4.71}, "Ni2": {"Vzz_1e21_V_per_m2": -5.04, "asymmetry": 0.17, "isotope": "61Ni", "quadrupole_coupling_size_MHz": 19.7, "highest_NQR_line_MHz": 9.91}, "Ni3": {"Vzz_1e21_V_per_m2": -5.05, "asymmetry": 0.0, "isotope": "61Ni", "quadrupole_coupling_size_MHz": 19.8, "highest_NQR_line_MHz": 9.89}, "Ni4": {"Vzz_1e21_V_per_m2": -2.05, "asymmetry": 0.68, "isotope": "61Ni", "quadrupole_coupling_size_MHz": 8.04, "highest_NQR_line_MHz": 4.32}, "Sb": {"Vzz_1e21_V_per_m2": 2.26, "asymmetry": 0.0, "Vzz_axis": "along c", "isotope": "121Sb", "quadrupole_coupling_size_MHz": 29.6, "highest_NQR_line_MHz": 8.89}}}, "structure": {"cell": {"a": 3.648, "c": 10.787}, "sites": [["Co", "1a", 0, 0, 0], ["Ni", "1c", 0.5, 0.5, 0], ["Ni", "2e", 0, 0.5, 0.5], ["Ni", "2h", 0.5, 0.5, 0.3309], ["Ni", "4i", 0, 0.5, 0.1531], ["Sb", "2g", 0, 0, 0.3241]], "relaxed_in": "r²SCAN", "starting_structure": "a calculated one from the Alexandria database"}, "ground_state": {"method": "r²SCAN", "program": "our DFT code", "energy_above_hull_meV_per_atom": 52, "magnetic_order": "ferromagnetic", "kind_of_order_is_decided_in_this_method": false}, "notes_on_the_results": {"notes": ["By Löwdin's projections, Sb's p orbital along the axis of Vzz holds 1.21 electrons, and the two across it 1.21 each on average. These counts move charge from anions to cations, so they compare only between sites with like neighbours, and to about 0.03 electron. In our tests an imbalance of under 0.2 electron followed the gradient poorly.", "At Co, Ni1, Ni2, Ni3 and Ni4, a coarser mesh of k-points may change the gradient by up to a quarter, or by 0.04 × 10²¹ V/m² where it is small.", "The remaining notes are on the crystal's structure and ground state.", "The magnetic order is undecided, since the lowest states are too close to rank with confidence."]}, "run_times": {"this_property": ["Our DFT code, r²SCAN single point with electric field gradients, 2 runs (12 atoms, spin-polarised): 46 s (588 k-points) and 86 s (1,296 k-points) on 16 vCPUs (AMD EPYC).", "Our DFT code, r²SCAN single point (12 atoms, 784 k-points, spin-polarised): 63 s on 16 vCPUs (AMD EPYC).", "Together these used 52 vCPU-minutes."]}}